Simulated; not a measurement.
{"formula": "Zn4Ga3Al", "space_group": "C2/m", "property": "orbital make-up of the electronic states", "method": {"name": "r²SCAN, with Löwdin's projections of the states", "program": "our DFT code", "known_error": "In our tests on 61 crystals, our DFT code and VASP agreed within 0.05 eV on a centre and 1 point on a share nine times in ten, but another choice of orbitals often changes a share by 10 to 60% of itself, and typically moves a centre by 0.1 eV, or by 0.3 for an early metal's d and 0.7 for a metal's p."}, "notes": ["Our DFT code projects the states on free atoms' orbitals, made orthogonal by Löwdin's method, and our own script averages over energy, so counts and shares are approximate.", "A shell's centre is the mean energy of the middle 80% of its filled states, over all its element's atoms, and its marks are the means around their 10% and 90% points. Its count includes its share of the bonds, so a formally empty shell has one too.", "In our tests against measurement (in arXiv:1505.05245 and arXiv:2007.11150), r²SCAN put the d states of Zn and Cd 1.6 to 3.2 eV too high.", "Energies are from the Fermi level, and states are counted down to −17 eV. A shell may have gaps between its marks, so its centre is a mean and needn't be a level. Weight in a distant band can pull a mark far out, and the centre too.", "Densities of states are of both spins, and are converged to about 5%, except beside narrow peaks and in dips. Those at the Fermi level are averaged over about 0.1 eV, so beside a steep edge they take in its tail.", "The rest of the states lies in shells that aren't named, such as most elements' outer s, or in no orbital, as between the atoms. Most metals' empty p shells aren't projected on, so their neighbours' counts and shares take in part of that weight."], "caution": "The crystal's structure or ground state is in some doubt; see the notes after the results.", "values": {"filled_shells": {"Zn 3d": {"electrons_per_atom": 10.0, "centre_eV": -7.92, "lower_mark_eV": -8.5, "upper_mark_eV": -7.4}, "Ga 4s": {"electrons_per_atom": 1.3, "centre_eV": -5.95, "lower_mark_eV": -9.8, "upper_mark_eV": -1.7}, "Ga 4p": {"electrons_per_atom": 2.3, "centre_eV": -3.72, "lower_mark_eV": -8.6, "upper_mark_eV": -0.6}, "Al 3p": {"electrons_per_atom": 2.5, "centre_eV": -3.68, "lower_mark_eV": -8.1, "upper_mark_eV": -0.7}}, "states_at_the_fermi_level_per_eV_per_atom": 0.28, "mean_states_per_eV_per_atom_in_ranges_from_the_fermi_level": {"−1.5 to 0 eV": 0.32, "−0.3 to 0 eV": 0.3, "0 to 0.3 eV": 0.26, "0 to 1.5 eV": 0.31}, "shares_at_the_fermi_level_percent": {"Ga 4p": 45, "Al 3p": 13, "Ga 4s": 10, "Zn 3d": 2, "the rest": 30}, "states_at_the_fermi_level_per_eV_per_atom_of_its_element": {"Zn 3d": 0.009, "Ga 4s": 0.076, "Ga 4p": 0.33, "Al 3p": 0.29}}, "structure": {"cell": {"a": 16.839, "b": 2.738, "c": 5.912, "beta": 91.73}, "sites": [["Zn", "4i", 0.124, 0, 0.4015], ["Zn", "4i", 0.2771, 0, 0.3307], ["Ga", "2a", 0, 0, 0], ["Ga", "4i", 0.1615, 0, 0.9871], ["Al", "2d", 0, 0.5, 0.5]], "relaxed_in": "r²SCAN", "starting_structure": "a calculated one from the Alexandria database"}, "ground_state": {"method": "r²SCAN", "program": "our DFT code", "energy_above_hull_meV_per_atom": 90, "magnetic_order": "none"}, "notes_on_the_results": {"notes": ["Within 1.5 eV of the Fermi level the density of states, per eV and atom and averaged over about 0.1 eV, is highest (0.37) at the upper end of that range. Within 1.5 eV of the Fermi level it is lowest (0.26) at +0.20 eV.", "The remaining notes are on the crystal's structure and ground state.", "The crystal's relaxation moved far from the starting structure."]}, "run_times": {"this_property": ["Our DFT code, r²SCAN single point with density of states (8 atoms, 1,014 k-points, 6,336-point k-mesh for the density of states): 67 s on 16 vCPUs (AMD EPYC)."]}}